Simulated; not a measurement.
{"material": "amorphous SiO₂/largely crystalline HfO₂ with an oxide layer of 75% P and 25% Ta", "family": "dipole layers between amorphous silica and largely crystalline hafnia", "design": {"dopant": "Ta", "codopant": "P", "share": 75}, "added_cations_1e14_per_cm2": {"P": 5.44, "Ta": 1.81}, "method": "Learned potentials made this structure. NEP89 quenched the two films, and PET-MAD relaxed them, and then, with every mass set to 25 u, melted the middle of the stack at 5000 K, held it at 3200 K for 4.5 ps, cooled it to 1400 K in 9 ps and then to 100 K, and relaxed it. r²SCAN at 500 eV (PAW, Γ point, dipole correction) then relaxed it for up to 12 steps, towards 0.12 eV/Å. Atoms tagged 0 stayed where the potentials put them, and those tagged 2 moved as one body. The undoped stacks' and crystalline oxides' values were calculated beforehand in the DFT code, with the same PAW files. A threshold shift is the vacuum step of a blank, which is the same stack with a layer of HfO₂, less this stack's. In trials with P alone, no chain of bonds joined the silica to the hafnia in 3 of 16 cells. The shift of such a cell is that of two separate faces with the oxide between them, and not of a bonded gate stack.", "check_against_measurements": "This method missed its check: for six elements, differences between mean shifts were 0.32 V off, where 0.25 was allowed and predicting no change gives 0.44. That supports a large change's direction, and not its size. The other quantities are unchecked.", "limits": "There is no silicon channel, gate metal or fixed charge, and the layer was put at the interface by hand. The potentials have no explicit long-range electrostatics. PET-MAD's energies favour large dipoles more than r²SCAN's do, so it probably exaggerates differences between layers. The slab's free faces can set its gap. The melt's height is fixed by an assumed volume for each oxide, which the added thickness mostly repeats.", "note": "This is one small glass. Its step scatters from glass to glass by 0.6 to 1.2 V, depending on the layer, so only the mean of many is a prediction. A state's shares are as the DFT code divides it among the atoms, and another division would give other shares.", "zero_of_the_shifts": "The blank only adds HfO₂ to HfO₂, which should shift nothing, yet its vacuum step lies 0.26 ± 0.05 V from that of the stack with no layer, for an unknown cause. So the zero of these shifts is unsure by about that much, and those from the blank were mostly more negative than the measured ones.", "r2SCAN": {"vacuum_step_hafnia_less_silica_eV": -2.063, "slab_gap_eV": 4.158, "highest_filled_state_shares": {"O": 0.96, "Si": 0.0, "Hf": 0.02, "Ta": 0.0, "P": 0.02}, "lowest_empty_state_shares": {"O": 0.4, "Si": 0.0, "Hf": 0.55, "Ta": 0.05, "P": 0.0}, "threshold_shift_V": 0.418, "largest_force_left_eV_per_angstrom": 0.107, "dopants": {"P": {"effective_coordination_number": 3.92, "oxygen_bond_angstrom": 1.535, "share_of_its_oxygens_on_Si": 0.0, "share_of_its_oxygens_on_Hf": 0.73}, "Ta": {"effective_coordination_number": 4.81, "oxygen_bond_angstrom": 1.936, "share_of_its_oxygens_on_Si": 0.2, "share_of_its_oxygens_on_Hf": 0.5}}, "Si_O_Si_bridges": 47, "oxygens_on_one_Si": 2, "O_O_bonds": 0}, "structure_from_the_learned_potentials": {"cell_angstrom": [10.5, 10.5, 30.0], "elements": "O Si Si O O Si Si O O Si O O Si O O O O O Si O O O O O O O O O Si O O Si O O O Si Si O O O Si O O O Si O O Si O O Si Si Si O Si O O O O Si O O Si Si Si O Si Si O O O O O O Hf O Hf Hf O O O O Hf Hf O Hf O O O O O O Hf Hf O O Hf Hf O O Hf O O Hf Hf O O O O Hf Hf O O Hf O O Hf O O O O O Hf O O Hf O Hf O Hf O O O O Hf O O O Hf O O O O Hf O O Ta P O O O O O O P O P O O P Ta P O P O O O O O O O O", "tags": "0111010000010110100011110101010100000000111101111010001110010101110110011122112221212211122212112211221222211112112111221212121112222212112211211111111111111111111111111111", "positions_angstrom": [[0.079, 10.281, 7.571], [7.958, 3.083, 11.704], [7.116, 5.632, 10.546], [0.781, 3.727, 9.711], [1.404, 2.57, 7.367], [6.558, 3.186, 9.009], [5.028, 10.358, 6.935], [2.867, 2.865, 5.257], [10.083, 4.404, 7.591], [9.795, 4.608, 5.979], [2.537, 8.238, 8.339], [7.495, 2.565, 10.218], [1.362, 2.436, 5.746], [8.96, 8.503, 11.597], [4.428, 0.41, 10.842], [9.0, 10.304, 5.412], [7.739, 6.983, 9.952], [5.268, 10.115, 8.514], [1.043, 3.939, 8.167], [8.203, 4.44, 5.628], [8.634, 9.173, 9.025], [5.799, 6.119, 11.388], [0.847, 2.196, 11.769], [0.626, 8.873, 10.062], [4.459, 1.349, 6.632], [0.199, 10.247, 12.212], [0.972, 0.906, 5.355], [4.522, 8.206, 10.214], [0.024, 10.211, 5.933], [1.518, 4.762, 11.959], [4.045, 9.175, 6.402], [4.39, 2.055, 10.753], [6.815, 3.069, 7.411], [0.403, 8.743, 5.412], [2.076, 5.134, 7.772], [9.358, 0.05, 8.623], [3.682, 5.298, 7.994], [0.218, 3.483, 5.219], [10.279, 6.094, 5.529], [7.656, 1.917, 5.292], [4.414, 6.665, 10.723], [0.807, 7.494, 12.321], [8.141, 4.706, 11.427], [2.978, 2.79, 10.551], [0.621, 7.326, 6.152], [3.994, 5.594, 9.561], [4.953, 2.748, 12.101], [5.185, 9.682, 10.069], [6.669, 9.44, 10.696], [2.228, 7.192, 5.942], [0.059, 8.754, 11.599], [4.264, 2.882, 6.103], [7.805, 0.562, 6.157], [8.265, 0.832, 7.702], [10.213, 1.127, 11.491], [5.176, 2.453, 9.392], [6.614, 4.781, 9.271], [6.435, 10.212, 6.153], [4.238, 3.925, 7.36], [1.69, 6.331, 11.57], [4.31, 6.599, 7.24], [1.317, 6.469, 9.988], [3.308, 7.849, 6.95], [1.587, 3.398, 11.066], [1.144, 7.754, 9.007], [9.865, 0.861, 9.919], [7.058, 3.302, 5.84], [7.96, 8.532, 10.33], [3.249, 6.664, 11.832], [5.545, 3.432, 5.223], [0.199, 7.421, 7.737], [2.552, 1.725, 18.285], [1.74, 3.457, 20.547], [1.545, 7.196, 20.954], [4.176, 3.714, 23.256], [0.294, 3.717, 24.73], [1.904, 8.672, 17.865], [5.24, 5.406, 20.64], [5.591, 5.469, 22.773], [3.061, 5.464, 22.968], [2.735, 0.213, 24.778], [7.967, 9.257, 17.909], [6.839, 1.963, 24.356], [0.679, 5.47, 20.65], [8.313, 5.464, 22.968], [6.84, 8.962, 24.356], [4.045, 5.93, 16.898], [1.809, 0.771, 20.791], [3.642, 9.042, 16.696], [7.985, 7.212, 24.78], [5.544, 3.717, 24.728], [5.588, 1.967, 22.77], [5.248, 6.433, 15.492], [1.59, 8.962, 24.357], [6.71, 6.402, 19.923], [6.854, 3.913, 20.655], [1.59, 5.463, 24.358], [4.177, 7.214, 23.257], [0.258, 9.144, 19.13], [2.178, 4.287, 17.502], [1.59, 1.963, 24.356], [0.294, 0.217, 24.729], [8.449, 1.981, 16.794], [9.427, 3.714, 23.256], [9.426, 7.216, 23.256], [0.293, 7.218, 24.732], [0.339, 1.968, 22.772], [3.783, 5.242, 19.228], [9.704, 0.222, 21.136], [5.123, 9.113, 20.455], [8.267, 5.177, 19.79], [3.062, 8.963, 22.968], [4.884, 1.143, 14.201], [10.077, 3.114, 17.432], [7.985, 0.213, 24.778], [10.134, 1.54, 18.841], [0.214, 2.128, 20.671], [4.397, 3.45, 21.16], [2.735, 7.211, 24.78], [3.062, 1.966, 22.967], [10.172, 4.464, 18.944], [8.312, 8.964, 22.968], [1.296, 9.185, 20.799], [2.736, 3.713, 24.781], [9.579, 3.755, 21.21], [9.426, 0.215, 23.255], [4.444, 0.494, 21.046], [6.245, 1.932, 20.657], [6.211, 0.207, 17.013], [4.175, 0.215, 23.255], [5.543, 0.218, 24.729], [0.341, 5.468, 22.773], [8.312, 1.965, 22.966], [5.543, 7.217, 24.731], [8.738, 10.469, 19.367], [0.34, 8.967, 22.772], [2.978, 9.123, 19.558], [9.458, 6.468, 20.8], [6.84, 5.463, 24.357], [5.59, 8.967, 22.773], [4.506, 7.293, 21.173], [5.186, 2.129, 18.968], [7.986, 3.713, 24.78], [3.24, 2.08, 20.126], [7.365, 4.124, 17.862], [9.248, 4.533, 16.231], [5.522, 3.084, 13.916], [2.955, 5.464, 17.938], [7.204, 3.184, 13.182], [8.44, 6.27, 17.908], [4.97, 4.838, 14.243], [7.676, 1.714, 19.209], [1.012, 2.287, 16.331], [2.984, 9.932, 14.365], [8.049, 5.219, 16.899], [1.354, 10.455, 16.984], [3.387, 0.97, 14.457], [8.947, 1.891, 12.145], [6.277, 8.224, 16.249], [2.005, 1.311, 16.939], [6.706, 2.083, 17.387], [3.052, 8.655, 15.33], [3.292, 1.277, 16.032], [6.511, 9.202, 17.383], [6.922, 10.258, 20.494], [2.012, 6.671, 18.201], [2.533, 1.849, 13.67], [5.587, 8.824, 18.559], [1.686, 8.116, 15.686], [7.085, 5.664, 15.813], [3.971, 7.702, 14.559], [5.938, 2.826, 15.838]]}, "structure_after_r2SCAN": {"cell_angstrom": [10.5, 10.5, 30.0], "elements": "O Si Si O O Si Si O O Si O O Si O O O O O Si O O O O O O O O O Si O O Si O O O Si Si O O O Si O O O Si O O Si O O Si Si Si O Si O O O O Si O O Si Si Si O Si Si O O O O O O Hf O Hf Hf O O O O Hf Hf O Hf O O O O O O Hf Hf O O Hf Hf O O Hf O O Hf Hf O O O O Hf Hf O O Hf O O Hf O O O O O Hf O O Hf O Hf O Hf O O O O Hf O O O Hf O O O O Hf O O Ta P O O O O O O P O P O O P Ta P O P O O O O O O O O", "tags": "0111010000010110100011110101010100000000111101111010001110010101110110011122112221212211122212112211221222211112112111221212121112222212112211211111111111111111111111111111", "positions_angstrom": [[0.079, 10.281, 7.571], [8.109, 3.15, 11.651], [7.05, 5.651, 10.546], [0.809, 3.65, 9.708], [1.404, 2.57, 7.367], [6.612, 3.157, 9.012], [5.028, 10.358, 6.935], [2.867, 2.865, 5.257], [10.083, 4.404, 7.591], [9.795, 4.608, 5.979], [2.537, 8.238, 8.339], [7.619, 2.591, 10.194], [1.362, 2.436, 5.746], [8.91, 8.464, 11.572], [4.284, 0.366, 10.767], [9.0, 10.304, 5.412], [7.613, 7.011, 9.912], [5.268, 10.115, 8.514], [1.043, 3.939, 8.167], [8.203, 4.44, 5.628], [8.614, 9.186, 9.033], [5.741, 6.105, 11.414], [1.25, 1.94, 11.604], [0.612, 8.845, 10.07], [4.459, 1.349, 6.632], [0.135, 10.217, 12.213], [0.972, 0.906, 5.355], [4.484, 8.188, 10.224], [0.024, 10.211, 5.933], [1.477, 4.693, 11.937], [4.045, 9.175, 6.402], [4.427, 1.999, 10.682], [6.815, 3.069, 7.411], [0.403, 8.743, 5.412], [2.076, 5.134, 7.772], [9.358, 0.05, 8.623], [3.682, 5.298, 7.994], [0.218, 3.483, 5.219], [10.279, 6.094, 5.529], [7.656, 1.917, 5.292], [4.361, 6.653, 10.736], [0.727, 7.433, 12.307], [8.117, 4.785, 11.436], [3.177, 3.0, 10.505], [0.621, 7.326, 6.152], [3.972, 5.604, 9.556], [5.118, 2.514, 12.037], [5.132, 9.662, 10.054], [6.619, 9.465, 10.698], [2.228, 7.192, 5.942], [0.008, 8.719, 11.592], [4.264, 2.882, 6.103], [7.805, 0.562, 6.157], [8.265, 0.832, 7.702], [10.387, 1.128, 11.433], [5.286, 2.32, 9.355], [6.565, 4.747, 9.302], [6.435, 10.212, 6.153], [4.238, 3.925, 7.36], [1.626, 6.277, 11.56], [4.31, 6.599, 7.24], [1.287, 6.435, 9.972], [3.308, 7.849, 6.95], [1.7, 3.355, 11.019], [1.145, 7.739, 9.008], [9.898, 0.848, 9.908], [7.058, 3.302, 5.84], [7.899, 8.544, 10.316], [3.179, 6.637, 11.827], [5.545, 3.432, 5.223], [0.199, 7.421, 7.737], [2.752, 1.384, 18.134], [2.002, 2.97, 20.395], [1.832, 6.695, 20.807], [4.437, 3.188, 23.08], [0.555, 3.191, 24.555], [2.193, 8.206, 17.682], [5.486, 4.897, 20.456], [5.852, 4.943, 22.598], [3.323, 4.938, 22.792], [2.997, -0.313, 24.603], [8.267, 8.809, 17.721], [7.1, 1.437, 24.181], [0.969, 4.978, 20.486], [8.574, 4.938, 22.793], [7.101, 8.436, 24.181], [4.307, 5.591, 16.75], [2.084, 0.271, 20.611], [3.945, 8.666, 16.528], [8.246, 6.686, 24.605], [5.806, 3.191, 24.553], [5.85, 1.441, 22.595], [5.505, 6.084, 15.337], [1.852, 8.435, 24.182], [6.975, 5.926, 19.83], [7.102, 3.414, 20.489], [1.851, 4.937, 24.183], [4.438, 6.688, 23.082], [0.572, 8.631, 18.956], [2.42, 3.896, 17.182], [1.851, 1.437, 24.181], [0.556, -0.309, 24.554], [8.713, 1.577, 16.635], [9.689, 3.188, 23.081], [9.688, 6.689, 23.081], [0.555, 6.692, 24.557], [0.601, 1.442, 22.597], [4.041, 4.675, 19.0], [9.976, -0.281, 20.952], [5.383, 8.59, 20.261], [8.525, 4.695, 19.674], [3.324, 8.437, 22.793], [5.219, 0.703, 14.079], [10.378, 2.692, 17.256], [8.247, -0.314, 24.604], [10.395, 1.097, 18.661], [0.488, 1.628, 20.503], [4.66, 2.941, 20.998], [2.996, 6.685, 24.605], [3.323, 1.44, 22.792], [10.449, 4.021, 18.783], [8.573, 8.438, 22.793], [1.58, 8.679, 20.632], [2.997, 3.187, 24.606], [9.83, 3.236, 21.03], [9.687, -0.311, 23.08], [4.722, -0.024, 20.872], [6.512, 1.421, 20.499], [6.505, -0.228, 16.861], [4.436, -0.312, 23.08], [5.805, -0.308, 24.554], [0.602, 4.942, 22.598], [8.574, 1.439, 22.791], [5.805, 6.691, 24.556], [9.0, 10.011, 19.191], [0.602, 8.441, 22.597], [3.275, 8.627, 19.388], [9.736, 5.972, 20.682], [7.102, 4.937, 24.182], [5.852, 8.441, 22.598], [4.747, 6.77, 20.99], [5.448, 1.63, 18.818], [8.247, 3.187, 24.605], [3.519, 1.586, 19.963], [7.591, 3.671, 17.745], [9.47, 4.104, 16.11], [5.678, 2.753, 13.837], [3.214, 5.015, 17.732], [7.35, 3.015, 13.117], [8.667, 5.813, 17.805], [5.103, 4.488, 14.176], [7.949, 1.251, 19.06], [1.265, 1.81, 16.124], [3.211, 9.609, 14.22], [8.27, 4.772, 16.791], [1.658, 10.025, 16.879], [3.728, 0.61, 14.359], [9.34, 2.202, 12.042], [6.584, 7.826, 16.047], [2.275, 0.89, 16.788], [6.976, 1.658, 17.24], [3.355, 8.302, 15.158], [3.603, 0.854, 15.944], [6.81, 8.774, 17.205], [7.198, 9.77, 20.309], [2.284, 6.209, 18.084], [2.954, 1.631, 13.649], [5.896, 8.343, 18.372], [2.006, 7.708, 15.504], [7.286, 5.216, 15.726], [4.295, 7.401, 14.362], [6.146, 2.427, 15.744]]}, "run_times": ["melt and quench of 2 cells with the learned potential PET-MAD, 64 runs (172 atoms): 2,113 to 5,304 s each on 4 vCPUs (AMD EPYC, Intel Xeon).", "r²SCAN relaxation, 128 runs (172 atoms): 117 to 1,075 s each on 16 vCPUs (AMD EPYC, Intel Xeon).", "HSE06 single point, 4 runs (172 atoms): 440 to 732 s each on 16 vCPUs (AMD EPYC, Intel Xeon)."]}